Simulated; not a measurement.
{"formula": "YMgPd4Al2", "space_group": "R-3m", "property": "orbital make-up of the electronic states", "method": {"name": "r²SCAN, with Löwdin's projections of the states", "program": "our DFT code", "known_error": "In our tests on 61 crystals, our DFT code and VASP agreed within 0.05 eV on a centre and 1 point on a share nine times in ten, but another choice of orbitals often changes a share by 10 to 60% of itself, and typically moves a centre by 0.1 eV, or by 0.3 for an early metal's d and 0.7 for a metal's p."}, "notes": ["Our DFT code projects the states on free atoms' orbitals, made orthogonal by Löwdin's method, and our own script averages over energy, so counts and shares are approximate.", "A shell's centre is the mean energy of the middle 80% of its filled states, over all its element's atoms, and its marks are the means around their 10% and 90% points. Its count includes its share of the bonds, so a formally empty shell has one too.", "Energies are from the Fermi level, and states are counted down to −12 eV, or −17 for Y 4d and Al 3p. A shell may have gaps between its marks, so its centre is a mean and needn't be a level. Weight in a distant band can pull a mark far out, and the centre too.", "Densities of states are of both spins, and are converged to about 5%, except beside narrow peaks and in dips. Those at the Fermi level are averaged over about 0.1 eV, so beside a steep edge they take in its tail.", "The rest of the states lies in shells that aren't named, such as most elements' outer s, or in no orbital, as between the atoms. Most metals' empty p shells aren't projected on, so their neighbours' counts and shares take in part of that weight.", "The d shell of Y is wide enough to take in part of the neighbours' states, so its weight in the filled states and at the Fermi level can be too high."], "values": {"filled_shells": {"Y 4d": {"electrons_per_atom": 1.8, "centre_eV": -2.58, "lower_mark_eV": -5.5, "upper_mark_eV": -0.3}, "Pd 4d": {"electrons_per_atom": 9.4, "centre_eV": -3.59, "lower_mark_eV": -5.0, "upper_mark_eV": -2.3}, "Al 3p": {"electrons_per_atom": 2.4, "centre_eV": -3.17, "lower_mark_eV": -5.7, "upper_mark_eV": -0.4}}, "states_at_the_fermi_level_per_eV_per_atom": 0.41, "mean_states_per_eV_per_atom_in_ranges_from_the_fermi_level": {"−1.5 to 0 eV": 0.37, "−0.3 to 0 eV": 0.4, "0 to 0.3 eV": 0.44, "0 to 1.5 eV": 0.44}, "shares_at_the_fermi_level_percent": {"Al 3p": 29, "Y 4d": 25, "Pd 4d": 22, "the rest": 24}, "states_at_the_fermi_level_per_eV_per_atom_of_its_element": {"Y 4d": 0.82, "Pd 4d": 0.18, "Al 3p": 0.48}}, "structure": {"cell": {"a": 4.353, "c": 24.592}, "sites": [["Y", "3a", 0, 0, 0], ["Mg", "3b", 0, 0, 0.5], ["Pd", "6c", 0, 0, 0.128], ["Pd", "6c", 0, 0, 0.3971], ["Al", "6c", 0, 0, 0.2404]], "relaxed_in": "r²SCAN", "starting_structure": "a calculated one from the Alexandria database"}, "ground_state": {"method": "r²SCAN", "program": "our DFT code", "energy_above_hull_meV_per_atom": 56, "magnetic_order": "none"}, "notes_on_the_results": {"notes": ["Within 1.5 eV of the Fermi level the density of states, per eV and atom and averaged over about 0.1 eV, is highest (0.47) at −0.45 eV. Within 1.5 eV of the Fermi level it is lowest (0.25) at −1.40 eV."]}, "run_times": {"this_property": ["Our DFT code, r²SCAN single point with density of states (8 atoms, 10×10×10 k-mesh, 18×18×18 k-mesh for the density of states): 28 s on 16 vCPUs (AMD EPYC)."]}}